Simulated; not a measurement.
{"formula": "AgCd2GaO4", "space_group": "I-42m", "property": "effective masses", "method": {"name": "HSE06 with spin–orbit coupling and without phonons, as the bare bands' conductivity masses, averaged over each edge's carriers at 300 K", "program": "dft", "known_error": "In our tests on 15 crystals without moments and with gaps over 1 eV, HSE06's electron masses were typically 10% from the measured ones, while holes' are less sure."}, "notes": ["Coordinates of k are in the reciprocal axes of the conventional cell.", "The remaining notes are on the crystal's structure and ground state.", "r²SCAN puts Cu's and Ag's filled d levels too high, so such a compound's gap is typically 0.8 to 1.5 eV too narrow, and can close."], "values": {"electron_mass_mₑ": 0.22, "electron_mass_in_the_lightest_direction_mₑ": 0.21, "electron_mass_in_the_heaviest_direction_mₑ": 0.23, "electron_density_of_states_mass_mₑ": 0.22, "effective_density_of_conduction_states_at_300_K_per_cm3": 2.5e+18, "hole_mass_mₑ": 3.0, "hole_mass_in_the_lightest_direction_mₑ": 2.1, "hole_mass_in_the_heaviest_direction_mₑ": 28, "hole_density_of_states_mass_mₑ": 7.4, "effective_density_of_valence_states_at_300_K_per_cm3": 5.1e+20}, "structure": {"cell": {"a": 5.18, "c": 8.836}, "sites": [["Ag", "2a", 0, 0, 0], ["Cd", "4d", 0, 0.5, 0.25], ["Ga", "2b", 0, 0, 0.5], ["O", "8i", 0.2083, 0.2083, 0.382]], "relaxed_in": "r²SCAN", "starting_structure": "a calculated one, made by putting other elements into a structure from the Materials Project or the Crystallography Open Database and relaxing it with the learned potential PET-OMat"}, "ground_state": {"method": "r²SCAN", "program": "dft", "energy_above_hull_meV_per_atom": 80, "magnetic_order": "none"}, "notes_on_the_results": {"notes": ["Electrons at 300 K, from the DFT code's levels in HSE06, with spin–orbit coupling. The sums are on a k-mesh of 46,240 points, which is filled where there are carriers. HSE06's levels were found at 38 distinct points, and give a gap of 1.06 eV. The electrons lie in one valley at Γ.", "Over all their valleys, the conductivity mass is 0.23 mₑ in the ab plane and 0.21 along c, with a harmonic mean of 0.22. The density-of-states mass is 0.22 mₑ, and so the complexity factor is 1.0, which is that mass over the conductivity mass's harmonic mean in all three directions, both unrounded, to the power 3/2. Among the calculated states within 0.1 eV of the edge, the next band lies at least 5.23 eV higher at the same wavevector.", "Holes at 300 K, from the DFT code's levels in HSE06, with spin–orbit coupling. The sums are on a k-mesh of 1,728 points, which is filled where there are carriers. HSE06's levels were found at 151 distinct points, and give a gap of 1.06 eV. The holes lie in four valleys near k = (0.57, 0, 0). At the edge the first two levels, usually one band's two spins, lie 0.02 eV apart. The density-of-states mass allows for that, and the distance to the next band is taken from their mean.", "Over all their valleys, the conductivity mass is 2.06 mₑ in the ab plane and 27.7 along c, with a harmonic mean of 2.97. The density-of-states mass is 7.43 mₑ, and so the complexity factor is 3.9, which is that mass over the conductivity mass's harmonic mean in all three directions, both unrounded, to the power 3/2. Among the calculated states within 0.1 eV of the edge, the next band lies at least 0.69 eV lower at the same wavevector."]}, "run_times": {"this_property": ["HSE06 single point (8 atoms, 147 k-points): 11 min on 16 vCPUs (AMD EPYC).", "r²SCAN single point with band energies, 2 runs (8 atoms, 75 k-points): 8 s (bands at 32 k-points) and 8 s (bands at 34 k-points) on 4 vCPUs (AMD EPYC).", "HSE06+SOC single point with band energies, 22 runs (8 atoms, 75 k-points): from 65 s (bands at 1 k-point) to 7.0 min (bands at 6 k-points) on 16 vCPUs, summing to 95 min.", "Together these used 28 vCPU-hours."]}}